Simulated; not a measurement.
{"formula": "C16H22Br2N2", "space_group": "P-1", "property": "orbital make-up of the electronic states", "method": {"name": "r²SCAN+rVV10, with Löwdin's projections of the states", "program": "our DFT code", "known_error": "In our tests on 61 crystals, our DFT code and VASP agreed within 0.05 eV on a centre and 1 point on a share nine times in ten, but another choice of orbitals often changes a share by 10 to 60% of itself, and typically moves a centre by 0.1 eV, or by 0.3 for an early metal's d and 0.7 for a metal's p."}, "notes": ["Our DFT code projects the states on free atoms' orbitals, made orthogonal by Löwdin's method, and our own script averages over energy, so counts and shares are approximate.", "A shell's centre is the mean energy of the middle 80% of its filled states, over all its element's atoms, and its marks are the means around their 10% and 90% points. Its count includes its share of the bonds, so a formally empty shell has one too.", "What a shell has below the lowest energy that is counted, as in the 2s bands of N, O and F, is left out, so its count can be short.", "Energies are from the valence-band top, and states are counted down to −12 eV. A shell may have gaps between its marks, so its centre is a mean and needn't be a level. Weight in a distant band can pull a mark far out, and the centre too.", "The shares of the highest filled and the lowest empty state are means over any states that are degenerate with them. Those within 0.3 eV can differ, since a flatter band nearby can outweigh that state.", "The rest of the states lies in shells that aren't named, such as most elements' outer s, or in no orbital, as between the atoms.", "These states are calculated without spin–orbit coupling, which would split Br 4p.", "The remaining notes are on the crystal's structure and ground state.", "In a crystal of molecules, the gap in r²SCAN+rVV10 was typically 35 to 45% narrower than by G₀W₀ in our tests."], "values": {"filled_shells": {"C 2p": {"electrons_per_atom": 2.8, "centre_eV": -5.2, "lower_mark_eV": -9.0, "upper_mark_eV": -2.3}, "H 1s": {"electrons_per_atom": 0.7, "centre_eV": -5.64, "lower_mark_eV": -9.6, "upper_mark_eV": -2.8}, "N 2p": {"electrons_per_atom": 2.5, "centre_eV": -6.1, "lower_mark_eV": -8.9, "upper_mark_eV": -2.6}, "Br 4p": {"electrons_per_atom": 5.7, "centre_eV": -0.23, "lower_mark_eV": -0.4, "upper_mark_eV": -0.1}}, "shares_within_0.3_eV_of_the_valence_band_top_percent": {"Br 4p": 93, "C 2p": 5, "H 1s": 1, "the rest": 2}, "shares_within_0.3_eV_of_the_conduction_band_bottom_percent": {"C 2p": 72, "N 2p": 21, "Br 4p": 1, "H 1s": 1, "the rest": 4}, "shares_of_the_highest_filled_state_percent": {"Br 4p": 90, "C 2p": 8, "H 1s": 1, "the rest": 1}, "shares_of_the_lowest_empty_state_percent": {"C 2p": 70, "N 2p": 24, "Br 4p": 2, "H 1s": 2, "the rest": 4}}, "structure": {"cell": {"a": 7.348, "b": 7.644, "c": 8.182, "alpha": 94.82, "beta": 115.85, "gamma": 103.79}, "sites": [["C", "2i", 0.0181, 0.2728, 0.0423], ["C", "2i", 0.0442, 0.5627, 0.4493], ["C", "2i", 0.0604, 0.078, 0.2626], ["C", "2i", 0.07, 0.8488, 0.8757], ["C", "2i", 0.2329, 0.318, 0.0982], ["C", "2i", 0.2735, 0.1254, 0.3126], ["C", "2i", 0.2805, 0.5933, 0.5144], ["C", "2i", 0.4147, 0.7116, 0.7105], ["H", "2i", 0.0048, 1.0176, 0.6719], ["H", "2i", 0.0141, 0.6953, 0.4656], ["H", "2i", 0.043, 0.497, 0.7002], ["H", "2i", 0.0823, 0.6708, 0.0673], ["H", "2i", 0.2397, 0.8877, 0.9222], ["H", "2i", 0.3136, 0.4117, 0.0419], ["H", "2i", 0.3126, 0.4606, 0.5138], ["H", "2i", 0.3275, 0.6603, 0.4195], ["H", "2i", 0.3839, 0.0735, 0.4184], ["H", "2i", 0.3896, 0.6431, 0.8137], ["H", "2i", 0.3826, 0.8439, 0.7194], ["N", "2i", 0.3556, 0.2429, 0.2308], ["Br", "2i", 0.4409, 0.2128, 0.785]], "relaxed_in": "r²SCAN+rVV10", "starting_structure": "a measured one from the Crystallography Open Database"}, "ground_state": {"method": "r²SCAN+rVV10", "program": "our DFT code", "energy_above_hull_meV_per_atom": 158, "magnetic_order": "none"}, "notes_on_the_results": {"notes": ["The remaining notes are on the crystal's structure and ground state.", "Its volume ends 6% smaller than in the measured structure from which it began. The calculation leaves out thermal and zero-point expansion."]}, "run_times": {"this_property": ["Our DFT code, r²SCAN+rVV10 single point with density of states (42 atoms, 4×4×4 k-mesh, 576-point k-mesh for the density of states): 62 s on 16 vCPUs (AMD EPYC)."]}}